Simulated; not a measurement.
{"formula": "Sc2ZrNi4Ge2Si2", "space_group": "Immm", "property": "relaxed structure and formation energy", "method": {"name": "r²SCAN", "program": "dft", "known_error": "On alloys and other crystals with few anions or none in our tests, it missed measured formation enthalpies by 0.05 eV per atom and volumes by 1.5% on average. Its competing phases and elements may have used any of our builds. Put on one zero, their energies agreed within 0.13 meV per atom in nine of ten, but about one magnetic run in fifty ended in another state."}, "notes": ["A learned potential took the relaxation's first steps, and DFT finished it. No distortion of lower symmetry was looked for, except any that an order of spins or orbitals brings, so the crystal may be unstable against one.", "The hull is built from a list of measured and predicted phases of these elements, in the same method. Most of those were relaxed by a learned potential and then loosely by DFT, which in a few left the potential's cell as it was.", "In our tests the cohesive energies of 22 transition metals missed by 0.4 eV per atom on average, and a compound carries its elements' errors in proportion.", "The states at the Fermi level are averaged over about 0.1 eV.", "Our list of phases has no other structure of this formula, so none was compared."], "structure": {"cell": {"a": 3.83, "b": 6.476, "c": 12.775}, "sites": [["Sc", "4i", 0, 0, 0.3723], ["Zr", "2b", 0, 0.5, 0.5], ["Ni", "8l", 0, 0.1963, 0.1818], ["Ge", "4g", 0, 0.3008, 0], ["Si", "4j", 0.5, 0, 0.2181]], "relaxed_in": "r²SCAN", "before_relaxation": {"source": "a calculated one from the Open Quantum Materials Database", "space_group": "Immm", "cell": {"a": 3.858, "b": 6.513, "c": 12.853}, "sites": [["Sc", "4i", 0, 0, 0.3725], ["Zr", "2b", 0, 0.5, 0.5], ["Ni", "8l", 0, 0.1967, 0.1811], ["Ge", "4g", 0, 0.3012, 0], ["Si", "4j", 0.5, 0, 0.2177]]}}, "values": {"formation_energy_eV_per_atom": -0.858, "energy_above_hull_meV_per_atom": 0, "cohesive_energy_eV_per_atom": 5.35, "band_gap_eV": 0.0, "states_at_fermi_level_per_eV_per_atom": 0.48, "unenhanced_sommerfeld_coefficient_mJ_per_K2_per_mol_of_atoms": 1.13, "density_g_per_cm3": 6.47, "volume_Å3_per_atom": 14.4, "magnetic_order": "none", "dimensions_of_bonding": 3, "is_polar": false, "nearest_neighbours_Å": {"Ni–Si": 2.35, "Ni–Ge": 2.42, "Zr–Ge": 2.73, "Sc–Ni": 2.75}, "neighbours": {"Sc": "6 Ni (2 at 2.75 and 4 at 2.83 Å), 2 Si at 2.75 Å, 4 Ge at 2.83 Å, 1 Sc at 3.26 Å and 2 Zr at 3.63 Å [2 more Si at 3.44 Å]", "Zr": "4 Ge at 2.73 Å, 2 Si at 2.79 Å, 8 Ni at 3.27 Å and 4 Sc at 3.63 Å", "Ni": "3 Si at 2.35 Å, 1 Ge at 2.42 Å, 3 Ni (1 at 2.54 and 2 at 2.68 Å), 3 Sc (1 at 2.75 and 2 at 2.83 Å) and 2 Zr at 3.27 Å", "Ge": "2 Ni at 2.42 Å, 1 Ge at 2.58 Å, 2 Zr at 2.73 Å and 4 Sc at 2.83 Å", "Si": "6 Ni at 2.35 Å, 2 Sc at 2.75 Å and 1 Zr at 2.79 Å"}, "shortest_distances_of_other_pairs_Å": {"Ge–Si": 3.82, "Zr–Zr": 3.83, "Si–Si": 3.83}, "lowest_mixture_of_other_formulas": [{"formula": "Sc3Ni4Ge2Si2", "space_group": "Immm", "share_of_atoms": 0.667, "formation_energy_eV_per_atom": -0.853, "structure_is_from": "OQMD"}, {"formula": "Zr3Ni4Ge2Si2", "space_group": "Immm", "share_of_atoms": 0.333, "formation_energy_eV_per_atom": -0.864, "structure_is_from": "OQMD"}], "energy_above_that_mixture_meV_per_atom": -1}, "notes_on_the_results": {"notes": ["The formation energy is relative to hcp Sc (ferromagnetic in r²SCAN, unlike the real metal; the moments lower that metal by about 40 meV per Sc atom), ω-Zr (lower in r²SCAN than its usual form), ferromagnetic fcc Ni, diamond Ge and diamond Si.", "No lower state came from starting with parallel or opposed spins."]}, "run_times": {"relaxation_and_ground_state": ["The learned potential PET-OMat, first guess at the structure, which DFT may not use (11 atoms): 8 s on 4 vCPUs (AMD EPYC).", "r²SCAN single point, 7 runs (11 atoms): from 5 s (192 k-points, light settings) to 15 s (192 k-points, spin-polarised, light settings) on 4 vCPUs (AMD EPYC), summing to 76 s.", "r²SCAN single point, 4 runs: from 7 s (11 atoms, 192 k-points, spin-polarised, light settings) to 23 s (22 atoms, 96 k-points, spin-polarised, light settings) on 16 vCPUs (AMD EPYC), summing to 56 s.", "r²SCAN relaxation (11 atoms, 240 k-points, 5 steps): 11 s on 16 vCPUs (AMD EPYC).", "r²SCAN single point with band energies (11 atoms, 288 k-points, bands at 233 k-points): 13 s on 16 vCPUs (AMD EPYC).", "Together these used 27 vCPU-minutes."]}}